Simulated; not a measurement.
{"formula": "Rb2YBiTe4", "space_group": "P2/m", "property": "refractive index and optical absorption", "method": {"name": "r²SCAN+rVV10 by independent particles, moved to HSE06's gap, without excitons, local fields, phonons or spin–orbit coupling", "program": "dft", "known_error": "In our tests on 54 crystals with direct gaps over 1.2 eV, it missed the refractive index measured below the gap by 3% on average, while Abbe numbers were about a quarter too high, and absorption near the edge was often only half the measured."}, "notes": ["If p, d or f levels of Bi and Te form a band edge, spin–orbit coupling mixes them, which can shrink the spread between polarisations.", "The onsets share the error of HSE06's gap. In our tests on 56 compounds of Tl, Pb or Bi, HSE06 without spin–orbit coupling missed the measured gap by 0.5 eV on average, and was usually too wide.", "Coordinates of k are in the reciprocal axes of the conventional cell.", "The remaining notes are on the crystal's structure and ground state.", "Without spin–orbit coupling, the gap in r²SCAN+rVV10 of a compound of Pb, Bi or Po can be far wider than the real one, as it is in PbTe and Bi₂Te₃.", "With spin–orbit coupling a gap in r²SCAN+rVV10 is usually too narrow, so it needn't be nearer the real one than the gap without."], "caution": "Some of these results are doubtful; see the notes after them.", "structure": {"cell": {"a": 7.885, "b": 4.522, "c": 8.824, "beta": 107.09}, "sites": [["Rb", "1a", 0, 0, 0], ["Rb", "1e", 0.5, 0.5, 0], ["Y", "1f", 0, 0.5, 0.5], ["Bi", "1g", 0.5, 0, 0.5], ["Te", "2m", 0.2301, 0, 0.7021], ["Te", "2n", 0.2607, 0.5, 0.2959]], "relaxed_in": "r²SCAN+rVV10", "starting_structure": "a calculated one from the Alexandria database"}, "values": {"refractive_index_at_long_wavelengths": 2.83, "electronic_permittivity": 8.03, "refractive_index_at_589_nm": 3.41, "refractive_index_at_589_nm_by_polarisation": {"nearly perpendicular to the ab plane": 2.97, "at 5° from a": 3.58, "along b": 3.65}, "birefringence_at_long_wavelengths": 0.292, "birefringence_at_589_nm": 0.682, "abbe_number": null, "onset_of_direct_absorption_at_1_per_μm_eV": 2.29, "onset_above_band_gap_eV": 0.09, "onset_of_direct_absorption_at_10_per_μm_eV": 2.59, "direct_absorption_at_589_nm_per_μm": 0, "efficiency_of_an_ideal_solar_cell_0.5_μm_thick_by_direct_absorption_percent": 15.9}, "ground_state": {"method": "r²SCAN+rVV10", "program": "dft", "energy_above_hull_meV_per_atom": 3, "magnetic_order": "none"}, "notes_on_the_results": {"notes": ["Every transition is moved up by 0.26 eV, which makes the least direct gap 2.25 eV, as in HSE06. The band gap in HSE06 is 2.19 eV, and without phonons nothing is absorbed between the two.", "The transition across r²SCAN+rVV10's least direct gap, at the zone-boundary point k = (0.5, 0, 0), is allowed: its Kane energy 2|p|²/m is 5.09 eV, as a mean over polarisations. That is summed over the 2 transitions within about 0.03 eV of the lowest.", "Some polarisation reaches 1 per μm at 2.27 eV, and at 2.61 eV all of them do, a spread of 0.34 eV. The first polarisation lies along b and the last at 4° from c, 90° apart.", "Up to 9 eV, the mean ε₂, smoothed by 0.1 eV, has a peak of 16 at 3.1 eV.", "The mean index rises by 0.8801 from 656 to 486 nm, for an Abbe number of 2.7, which doesn't count, since the crystal absorbs at or near those wavelengths.", "Sunlight (AM1.5G) offers 10.8 mA/cm² above the band gap of 2.19 eV, of which a film 500 nm thick on a mirror, with no reflection at its front, absorbs 9.2 by direct transitions. With only the radiative loss of a perfect absorber with that gap, a film's efficiency would be 15.9%.", "Spin–orbit coupling, which is left out, narrows the least direct gap by 0.74 eV, and may move the onsets by as much. The absorption at 589 nm could then be much stronger. A solar cell's efficiency could be far from this one."]}, "run_times": {"this_property": ["HSE06 single point with band energies (8 atoms, 45 k-points, bands at 9 k-points): 38 s on 16 vCPUs (Intel Xeon).", "r²SCAN+rVV10 single point with independent-particle optics (8 atoms, 54 k-points, 110 bands, k·p interpolation between the k-points): 47 s on 4 vCPUs (Intel Xeon).", "r²SCAN+rVV10 single point with independent-particle optics (8 atoms, 54 k-points, 1 k-point for the optics, 23 empty bands): 52 s on 4 vCPUs (Intel Xeon).", "Together these used 17 vCPU-minutes."]}}